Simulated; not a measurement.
{"formula": "Cs3PbZn2F9", "space_group": "P-3m1", "property": "Bader charges", "method": {"name": "r²SCAN, with Bader's analysis of the density", "program": "our DFT code", "known_error": "In our tests on over 100 crystals, our DFT code's and VASP's mean charges of an element differed by 0.01 e in the median, and by about 0.3 e at most, in perchlorates, where our DFT code's match a calculation with all the electrons."}, "notes": ["A Bader charge is not an oxidation state: in a salt it's usually smaller, and in an alloy it also counts how the atoms share the space.", "Our own script averages the atoms' charges, and gives any maximum of the density on a bond between two like atoms of a non-metal or metalloid to those atoms.", "The values leave out spin–orbit coupling.", "The remaining notes are on the crystal's structure and ground state.", "Without spin–orbit coupling, the gap in r²SCAN of a halide of Tl or Pb is typically about 10% too narrow.", "With spin–orbit coupling a gap in r²SCAN is usually too narrow, so it needn't be nearer the real one than the gap without."], "structure": {"cell": {"a": 6.202, "c": 7.662}, "sites": [["Cs", "1a", 0, 0, 0], ["Cs", "2d", "1/3", "2/3", 0.3271], ["Pb", "1b", 0, 0, 0.5], ["Zn", "2d", "1/3", "2/3", 0.851], ["F", "3e", 0.5, 0, 0], ["F", "6i", 0.1815, 0.8185, 0.6914]], "relaxed_in": "r²SCAN", "starting_structure": "a calculated one from the Alexandria database"}, "values": {"mean_charges_e": {"Cs": 0.91, "Pb": 1.58, "Zn": 1.51, "F": -0.81}, "mean_basin_volumes_Å3": {"Cs": 30.3, "Pb": 20.0, "Zn": 8.9, "F": 14.0}}, "ground_state": {"method": "r²SCAN", "program": "our DFT code", "energy_above_hull_meV_per_atom": 17, "magnetic_order": "none"}, "run_times": {"this_property": ["Our DFT code, r²SCAN single point with Bader charges (15 atoms, 144 k-points): 23 s on 4 vCPUs (Intel Xeon)."]}}